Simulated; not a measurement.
{"formula": "BaCuCrTe3", "space_group": "P2_1/m", "property": "effective masses", "method": {"name": "r²SCAN+rVV10 without spin–orbit coupling or phonons, as the bare bands' conductivity masses, averaged over each edge's carriers at 300 K", "program": "The DFT code and BoltzTraP2 26.3.1", "known_error": "We have no test on magnets, whose masses depend strongly on the functional."}, "notes": ["A carrier's mass is the harmonic mean over directions.", "The distance to the next band is the least at one k-point, among the states within 0.1 eV of the edge.", "The moments are held in their order, which a real crystal may have lost at 300 K. Another order, even of nearly the same energy, can halve or double a heavy mass.", "The remaining notes are on the crystal's structure and ground state.", "The ground state's band edges weren't searched for again with spin–orbit coupling, so its gap with that may be too wide. The ground state's two gaps alone don't show whether spin–orbit coupling has inverted the bands.", "r²SCAN+rVV10 can choose the wrong magnetic order, or give one to a crystal that really has none."], "caution": "Some of these results are doubtful; see the notes after them.", "values": {"electron_mass_mₑ": 1.6, "electron_masses_by_direction_mₑ": {"along b": 0.82, "at 2° from c": 1.8, "at 2° from the normal to the bc plane": 7.6}, "electron_density_of_states_mass_mₑ": 1.7, "effective_density_of_conduction_states_at_300_K_per_cm3": 5.4e+19, "distance_to_the_next_conduction_band_of_its_spin_eV": 0.01, "hole_mass_mₑ": 0.53, "hole_masses_by_direction_mₑ": {"along b": 0.21, "at 10° from the normal to the bc plane": 1.4, "at 10° from c": 6.7}, "hole_density_of_states_mass_mₑ": 0.99, "effective_density_of_valence_states_at_300_K_per_cm3": 2.5e+19, "distance_to_the_next_valence_band_of_its_spin_eV": 0.03}, "structure": {"cell": {"a": 8.622, "b": 4.24, "c": 9.61, "beta": 105.93}, "sites": [["Ba", "2e", 0.1991, 0.25, 0.2606], ["Cu", "2e", 0.0665, 0.25, 0.5759], ["Cr", "2e", 0.6689, 0.25, 0.1496], ["Te", "2e", 0.1242, 0.25, 0.8657], ["Te", "2e", 0.5417, 0.25, 0.8551], ["Te", "2e", 0.7553, 0.25, 0.449]], "relaxed_in": "r²SCAN+rVV10", "starting_structure": "a calculated one from the Alexandria database"}, "ground_state": {"method": "r²SCAN+rVV10", "program": "dft", "energy_above_hull_meV_per_atom": 42, "magnetic_order": "antiferromagnetic", "kind_of_order_is_decided_in_this_method": false}, "notes_on_the_results": {"notes": ["Spin–orbit coupling, which is left out, takes much of r²SCAN+rVV10's gap, so the real masses may be far from these, and even several times lighter.", "The gap of these bands, 0.18 eV, is well under HSE06's, 0.58, but HSE06 can overstate the gaps of such compounds, so either may be the nearer.", "The real crystal may be a metal, without these band edges.", "The magnetic cell is twice as large as the crystal's primitive cell. That folds the bands, so the next band can be the same one, brought from another wavevector.", "The remaining notes are on the crystal's structure and ground state.", "The magnetic order is undecided, since the lowest states are too close to rank with confidence.", "Calculated moments can open a gap as narrow as this crystal's in one that is really a metal, as r²SCAN's do in TaSe₂, though a real gap may also be wider."]}, "run_times": {"this_property": ["r²SCAN+rVV10 single point with band energies, 6 runs (24 atoms, 140 k-points, spin-polarised): from 63 s (bands at 30 k-points) to 5.1 min (bands at 320 k-points) on 16 vCPUs (AMD EPYC), summing to 22 min.", "BoltzTraP2, band interpolation and Boltzmann transport (24 atoms, 14 bands, 673 irreducible k-points): 17 s on 4 vCPUs (AMD EPYC).", "Together these used 5.9 vCPU-hours."]}}